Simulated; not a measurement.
{"formula": "La2O2Se", "space_group": "P-3m1", "property": "surface energy and band edges", "of": {"face": "(0 1 -1 1)", "termination": "O, with La at 0.78 Å beneath it as cut"}, "method": {"name": "r²SCAN on a slab, with HSE06 for the band edges that are marked so", "program": "dft", "known_error": "In our tests on ten faces, ionisation energies were on average 0.4 eV off in HSE06 and 0.8 in r²SCAN, and up to 1.1 and 1.7 too low (MgO), and seven faces' affinities 0.3 and 0.4 eV off on average, and up to 0.9 and 1.2; the surface energy is untested."}, "notes": ["The band edges are the crystal's own, and leave out the face's states in the gap.", "The cut breaks 6.1 La–O (2.45 Å) and 6.1 La–Se (3.14 Å) bonds per nm², for the two new faces together.", "The slab is bare and stoichiometric. A learned potential (PET-OMat) chose its cut and starting positions, from which r²SCAN relaxed it, with its middle held. A reconstruction may have been missed.", "The remaining notes are on the crystal's structure and ground state.", "The gap in r²SCAN is typically 20 to 30% too narrow, by our tests."], "structure": {"cell": {"a": 4.093, "c": 7.172}, "sites": [["La", "2d", "1/3", "2/3", 0.2885], ["O", "2d", "1/3", "2/3", 0.6236], ["Se", "1a", 0, 0, 0]], "relaxed_in": "r²SCAN", "starting_structure": "a measured one from the Crystallography Open Database", "slab": {"atoms": 35, "thickness_A": 22.2, "surface_cell": {"a": 4.09, "b": 8.26, "gamma": 104.3}}}, "values": {"surface_energy_J_per_m2": 0.56, "ionisation_energy_eV": 4.92, "electron_affinity_eV": 2.16, "ionisation_energy_hse06_eV": 5.23, "electron_affinity_hse06_eV": 1.85, "gap_at_face_eV": 2.51, "filled_surface_states_above_valence_top_eV": 0.25, "tensile_surface_stress_averaged_over_directions_N_per_m": 1.0, "outer_atoms_move_out_from_slab_middle_A": {"O": -0.28}}, "ground_state": {"method": "r²SCAN", "program": "dft", "energy_above_hull_meV_per_atom": 0, "magnetic_order": "none"}, "run_times": {"this_property": ["The learned potential PET-OMat, first guess at the structure, which DFT may not use (5 atoms): 9 s on 4 vCPUs (AMD EPYC).", "The learned potential PET-OMat, screening and relaxations of candidate slabs, 3 runs (at most 128 atoms): from 16 s (1 face) to 2.3 min (12 faces) on 16 vCPUs, summing to 3.3 min.", "r²SCAN relaxation in a fixed cell, 4 runs (cell with vacuum): from 13 s (25 atoms, 8 k-points, 4 steps) to 38 s (60 atoms, 6 k-points, 5 steps) on 16 vCPUs (AMD EPYC), summing to 97 s.", "r²SCAN relaxation in a fixed cell, 2 runs (16 k-points, cell with vacuum): 12 s (10 atoms, 4 steps) and 15 s (15 atoms, 2 steps) on 4 vCPUs (AMD EPYC).", "r²SCAN single point, 9 runs: from 6 s (5 atoms, 100 k-points) to 47 s (40 atoms, 4 k-points, cell with vacuum) on 4 vCPUs (AMD EPYC), summing to 2.7 min.", "r²SCAN single point, 3 runs (cell with vacuum): from 15 s (40 atoms, 9 k-points) to 22 s (60 atoms, 9 k-points) on 16 vCPUs (AMD EPYC), summing to 54 s.", "r²SCAN single point with band energies, 2 runs (cell with vacuum): 45 s (35 atoms, 15 k-points, bands at 32 k-points) and 67 s (60 atoms, 9 k-points, bands at 16 k-points) on 16 vCPUs (AMD EPYC).", "r²SCAN single point with band energies, 3 runs: from 6 s (5 atoms, 144 k-points, bands at 1 k-point) to 21 s (15 atoms, 25 k-points, bands at 16 k-points, cell with vacuum) on 4 vCPUs (AMD EPYC), summing to 33 s.", "HSE06 single point (5 atoms, 144 k-points): 6 s on 16 vCPUs (AMD EPYC).", "HSE06 single point, 3 runs (cell with vacuum): from 28 s (10 atoms, 9 k-points) to 19 min (40 atoms, 4 k-points) on 16 vCPUs (AMD EPYC), summing to 26 min.", "Together these used 9.2 vCPU-hours.", "These runs were for 3 cuts of its faces together."]}}